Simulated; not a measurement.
{"formula": "SrCaAu4Sn2", "space_group": "R-3m", "property": "Mössbauer parameters", "of": {"nucleus": "197Au"}, "method": {"name": "r²SCAN", "program": "dft", "known_error": "Those of linear gold(I) were 11 to 38% too small, and those of square-planar gold(III) up to 1.9 mm/s off, most of all where the measured one is near zero."}, "notes": ["Spin–orbit coupling is left out, which can move the gradients at and beside Au and Sn. In our tests it moved some heavy elements' by next to nothing, and Bi's in Bi₂Se₃ by over half.", "The line was fitted to shifts from −1.47 to +2.45 mm/s, so one outside that range may be further off."], "caution": "Some of these results are doubtful; see the notes after them.", "values": {"sites": {"Au1": {"isomer_shift_mm_per_s": null, "quadrupole_splitting_mm_per_s": -0.31, "Vzz_1e21_V_per_m2": -2.96, "asymmetry": 0, "Vzz_axis": "along c (towards a neighbouring Sn)"}, "Au2": {"isomer_shift_mm_per_s": null, "quadrupole_splitting_mm_per_s": 2.07, "Vzz_1e21_V_per_m2": 19.6, "asymmetry": 0, "Vzz_axis": "along c (towards a neighbouring Ca)"}}}, "structure": {"cell": {"a": 4.904, "c": 26.599}, "sites": [["Sr", "3a", 0, 0, 0], ["Ca", "3b", 0, 0, 0.5], ["Au", "6c", 0, 0, 0.1285], ["Au", "6c", 0, 0, 0.3909], ["Sn", "6c", 0, 0, 0.2447]], "relaxed_in": "r²SCAN", "starting_structure": "a calculated one from the Alexandria database"}, "ground_state": {"method": "r²SCAN", "program": "dft", "energy_above_hull_meV_per_atom": 84, "magnetic_order": "none"}, "notes_on_the_results": {"notes": ["The parameters are for atoms at rest. Velocities are for the γ ray of 77.3 keV. The splitting has the sign of eQVzz, for the ground level's tabulated quadrupole moment Q of +547 mb (Stone, IAEA, INDC(NDS)-0833, 2021). A site's number counts its element's sites in the structure's order.", "At Au1 the isomer shift comes out as +4.03 mm/s.", "At Au1, a coarser mesh of k-points changes the quadrupole splitting by 0.02 mm/s.", "At Au2 the isomer shift comes out as +5.26 mm/s.", "By Löwdin's projections in the DFT code, Au1's d orbitals hold 9.71 electrons, and dxy + dx²−y² − (dxz + dyz)/2 − dz² is −0.01, with z along the axis of Vzz; Au2's d orbitals hold 9.70 electrons, and dxy + dx²−y² − (dxz + dyz)/2 − dz² is −0.02, with z along the axis of Vzz. These counts move charge from anions to cations, so they compare only between sites with like neighbours, and to about 0.03 electron. A positive imbalance makes Vzz more positive, but uneven p orbitals, which aren't counted, often outweigh it.", "The isomer shift is against a source in Pt, from the density at the nucleus by a straight line that is fitted to the measured shifts of 12 sites. It misses those by nearly a fifth of their range, so the shift isn't given as a value."]}, "run_times": {"this_property": ["r²SCAN single point with electric field gradients (8 atoms, 2,704 k-points): 2.2 min on 4 vCPUs (Intel Xeon).", "r²SCAN single point with electric field gradients on a coarser k-mesh as a check (8 atoms, 1,323 k-points): 46 s on 4 vCPUs (Intel Xeon).", "r²SCAN single point (8 atoms, 500 k-points): 24 s on 4 vCPUs (AMD EPYC).", "Together these used 13 vCPU-minutes."]}}